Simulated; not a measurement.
{"formula": "Ca2Mn2O7", "space_group": "P-1", "property": "band gap and magnetic moments under pressure", "method": {"name": "r²SCAN+U (U = 1.7 eV on Mn), from cells of slightly less and more volume with the shape and atoms relaxed, at 0 K", "program": "dft", "known_error": "In our tests of r²SCAN on nine mostly stiff crystals without moments, the gap's dE/d ln V was on average 1.0 eV from the measured one and its dE/dP 7 meV per GPa, though a soft crystal's error per GPa can be many times that, and those tests say nothing of a magnet's slopes."}, "notes": ["The remaining notes are on the crystal's structure and ground state.", "In our tests on oxides, the gap in r²SCAN with a U missed measured ones by 0.5 eV on average, and was about as often too wide as too narrow.", "r²SCAN+U can choose the wrong magnetic order, or give one to a crystal that really has none."], "caution": "Some of these results are doubtful; see the notes after them.", "structure": {"cell": {"a": 6.619, "b": 6.881, "c": 6.911, "alpha": 87.23, "beta": 63.37, "gamma": 84.01}, "sites": [["Ca", "2i", 0.2286, 0.4329, 0.23], ["Ca", "2i", 0.2464, 0.8479, 0.8325], ["Mn", "2i", 0.2284, 0.9355, 0.3568], ["Mn", "2i", 0.3034, 0.3406, 0.7352], ["O", "2i", 0.0384, 0.9121, 0.6318], ["O", "2i", 0.1463, 0.1951, 0.9372], ["O", "2i", 0.1619, 0.4459, 0.6029], ["O", "2i", 0.2447, 0.7753, 0.179], ["O", "2i", 0.3743, 0.5157, 0.8533], ["O", "2i", 0.3833, 0.1227, 0.2482], ["O", "2i", 0.4536, 0.7985, 0.4336]], "relaxed_in": "r²SCAN+U (U = 1.7 eV on Mn)", "starting_structure": "a guess, made by putting other elements into another crystal's structure, and relaxing or resizing it with learned potentials"}, "values": {"gap_slope_with_pressure_meV_per_GPa": -9.6, "gap_slope_with_log_volume_eV": 0.69, "least_direct_gap_slope_with_log_volume_eV": 1.01, "log_moment_slope_with_log_volume": 0.16, "hydrostatic_bulk_modulus_GPa": 72.0}, "ground_state": {"method": "r²SCAN+U", "program": "dft", "energy_above_hull_meV_per_atom": 104, "band_gap_eV": 1.69, "magnetic_order": "antiferromagnetic", "kind_of_order_is_decided_in_this_method": false}, "notes_on_the_results": {"notes": ["With 2% less and more volume (steps of 0.02 in ln V), and the shape and atoms relaxed, in the same magnetic order, the pressure changes by +1.54 and −1.34 GPa, which is a bulk modulus of 72.0 GPa. Each 1% of volume changes a by 0.26%, b by 0.37% and c by 0.45%, and the angles too.", "The r²SCAN+U gap changes by −14 meV when squeezed and by +14 meV when stretched, so dE/d ln V is 0.69 eV and dE/dP is −9.6 meV per GPa.", "The least direct gap changes by −20 meV when squeezed and by +21 meV when stretched, so its dE/d ln V is 1.01 eV and its dE/dP is −14.0 meV per GPa.", "The integral of the spin density's size, which is 0.43 μB per atom, changes by −0.32% when squeezed and by +0.31% when stretched, so d ln m/d ln V is 0.16.", "A slope of under 1 eV in the volume is within the method's error, so even its sign is unsure.", "The remaining notes are on the crystal's structure and ground state.", "The magnetic order is undecided, since the lowest states are too close to rank with confidence.", "The gap depends on the order: in r²SCAN+U and on the same k-points, another state, with a net moment of 4.0 μB per formula unit, has a gap that is 0.38 eV narrower."]}, "run_times": {"this_property": ["r²SCAN+U relaxation in a fixed cell, 11 runs (22 atoms, 180 k-points, spin-polarised): from 61 s (2 steps) to 3.4 min (5 steps) on 16 vCPUs (AMD EPYC), summing to 30 min.", "r²SCAN+U single point with band energies, 3 runs (22 atoms, 180 k-points, bands at 69 k-points, spin-polarised): 75 to 95 s each on 16 vCPUs (AMD EPYC), summing to 4.3 min.", "Together these used 9.1 vCPU-hours."]}}